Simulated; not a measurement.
{"material": "BaTiO₃/CaSnO₃ on CaSnO₃(001)", "family": "junctions of perovskite oxides", "design": {"substrate": "CaSnO3", "face": "001", "first": "BaTiO3", "second": "CaSnO3"}, "junction": "BaTiO₃/CaSnO₃ on CaSnO₃(001)", "structure": "perovskite", "substrate": "CaSnO₃", "face": "(001)", "method": {"program": "dft", "version": "0.2.0 for most permittivities and relaxations of superlattices", "settings": "PAW at 520 eV. Each layer is relaxed in r²SCAN as a strained bulk crystal. Its band edges are those of a dielectric-dependent hybrid, which is PBE0 with its share of exact exchange set once to the inverse of the layer's electronic permittivity in r²SCAN. r²SCAN adds the shifts from a finer k-mesh and from spin–orbit coupling. The potentials at the atoms of an r²SCAN superlattice line up the two layers, whose middles are held while the interfaces relax, and the barriers are the mean of its two interfaces'."}, "check_against_measurements": {"summary": "The barrier for holes was compared with five measured junctions (Schafranek et al., 2011; Treske et al., 2015; Baniecki et al., 2017; Kim et al., 2019; Hoffmann et al., 2026), which are too few for a verdict. Two of the five are photoemission values that their authors think 0.3 and 0.4 eV too small, and two more junctions were left out since laboratories disagree. Its mean error was 0.58 eV in a value, more than the measured values' mean size of 0.34 eV, and 0.43 eV in a change between two junctions, which beats predicting no change (0.73 eV) only through one of the five. Two barriers calculated as 1.1 eV were measured as 0.16 and 0.30 eV, and one calculated as −0.54 eV as 0.15 eV. HSE06, which hadn't been chosen beforehand, did better on the same five, with 0.37 eV in a value and 0.16 eV in a change. The barrier for electrons did worse than predicting no change, with a mean error of 1.2 eV on six junctions, whose values were derived from valence offsets and gaps, or from tunnelling fits that their authors call underestimates (Kim et al., 2017 and 2019; Cho et al., 2021). Alloys and the gaps are unchecked.", "properties": {"barrier for holes": {"bar": "missed, with too few cases, an error in a change of 0.43 eV, against a bar of 0.35 and 0.73 for predicting no change, and an error in a value of 0.58 eV, against a bar of 0.17", "least_change_taken_as_resolved": "0.75 eV"}}, "failed": {"barrier for electrons": "an error in a change of 0.83 eV, against a bar of 0.13 and 0.27 for predicting no change"}}, "warnings": "An alloy is one small ordered cell, the interfaces are undoped, and the atoms don't vibrate. Whether a layer could be grown, or would relax its strain, separate or take another structure, is untested. Each bulk layer keeps a centre of inversion, so a ferroelectric is calculated unpolarised. The superlattice's free planes can polarise. In five junctions with a titanate, barring their moves in the plane changed the r²SCAN line-up by up to 0.05 eV. Relaxed in the DFT code's r²SCAN, eleven alloys' lattice constants lay from 0.1% below to 0.8% above the interpolated ones, so an alloy's strains can be out by that much. Two B cations in equal amounts are in rock-salt order, whose gap may be far from a random alloy's. The layers share an AO plane at one interface and a BO₂ plane at the other, and the barriers are the mean of the two. Those planes leave no charge even where the cations' valences differ, so any electron gas is left out.", "definitions": "The barrier for electrons is the second layer's conduction edge less the first's, and that for holes is the first's valence edge less the second's. Of the four methods, the last is the result, and the only one that the check against measurements speaks of. The substrate only sets the lattice in the plane. Strain is positive under tension, against a lattice that in an alloy is interpolated linearly between calculated ones.", "barriers_from_the_first_layer_into_the_second_eV": {"r²SCAN": {"electrons": 0.64, "holes": 0.48}, "HSE06": {"electrons": 0.439, "holes": 0.547}, "dielectric-dependent hybrid": {"electrons": 0.699, "holes": 1.072}, "that hybrid with spin–orbit coupling": {"electrons": 0.712, "holes": 1.075}}, "calculated_alignment": "straddling (type I)", "layers": [{"material": "BaTiO₃", "is_an_ordered_model_of_an_alloy": false, "strains_along_the_cell_vectors_in_the_plane_percent": [-0.99, -0.99], "principal_strains_in_the_plane_percent": [-0.99, -0.99], "strain_along_the_growth_percent": 0.73, "mean_bonds_A": {"Ti–O": 1.989}, "mean_B_O_B_angles_degrees": {"in the plane": 180.0, "across the plane": 180.0}, "electronic_permittivity_r2scan": 6.02, "share_of_exact_exchange": 0.166, "orbitals_of_the_edges_r2scan": {"valence": {"O 2p": 1.0}, "conduction": {"Ti 3d": 1.0}}, "gap_eV": {"r²SCAN": 2.167, "HSE06": 3.224, "dielectric-dependent hybrid": 3.211, "that hybrid with spin–orbit coupling": 3.199}, "structure_before_relaxing_A": {"symbols": ["O", "O", "O", "O", "O", "O", "O", "O", "O", "O", "O", "O", "Ti", "Ti", "Ti", "Ti", "Ba", "Ba", "Ba", "Ba"], "cell": [[5.593, 0.0, 0.0], [0.0, 5.593, 0.0], [0.0, 0.0, 8.035892]], "positions": [[1.258425, 1.538075, -0.20092], [4.054925, 1.258425, 0.20092], [1.538075, 4.334575, -0.20092], [4.334575, 4.054925, 0.20092], [0.279619, 0.0, 2.008973], [2.516881, 2.7965, 2.008973], [1.258425, 1.538075, 4.218866], [4.054925, 1.258425, 3.817026], [1.538075, 4.334575, 4.218866], [4.334575, 4.054925, 3.817026], [-0.279619, 0.0, 6.026919], [3.076119, 2.7965, 6.026919], [0.0, 0.0, 0.0], [2.7965, 2.7965, 0.0], [0.0, 0.0, 4.017946], [2.7965, 2.7965, 4.017946], [2.7965, 0.0, 2.008973], [0.0, 2.7965, 2.008973], [2.7965, 0.0, 6.026919], [0.0, 2.7965, 6.026919]]}, "structure_after_relaxing_A": {"symbols": ["O", "O", "O", "O", "O", "O", "O", "O", "O", "O", "O", "O", "Ti", "Ti", "Ti", "Ti", "Ba", "Ba", "Ba", "Ba"], "cell": [[5.593, 0.0, 0.0], [0.0, 5.593, 0.0], [0.0, 0.0, 8.046463]], "positions": [[1.398257, 1.398262, 8.046446], [4.194757, 1.398238, 1.7e-05], [1.398243, 4.194762, 8.046446], [4.194743, 4.194738, 1.7e-05], [1.9e-05, -6e-06, 2.011616], [2.796481, 2.796494, 2.011616], [1.398257, 1.398262, 4.023248], [4.194757, 1.398238, 4.023215], [1.398243, 4.194762, 4.023248], [4.194743, 4.194738, 4.023215], [5.592981, 6e-06, 6.034847], [2.796519, 2.796506, 6.034847], [0.0, -0.0, 0.0], [2.7965, 2.7965, 0.0], [0.0, 0.0, 4.023231], [2.7965, 2.7965, 4.023231], [2.796498, -6e-06, 2.011616], [2e-06, 2.796494, 2.011616], [2.796502, 6e-06, 6.034847], [-2e-06, 2.796506, 6.034847]]}}, {"material": "CaSnO₃", "is_an_ordered_model_of_an_alloy": false, "strains_along_the_cell_vectors_in_the_plane_percent": [0.0, 0.0], "principal_strains_in_the_plane_percent": [0.0, 0.0], "strain_along_the_growth_percent": -0.08, "mean_bonds_A": {"Sn–O": 2.063}, "mean_B_O_B_angles_degrees": {"in the plane": 147.4, "across the plane": 145.7}, "electronic_permittivity_r2scan": 3.93, "share_of_exact_exchange": 0.255, "orbitals_of_the_edges_r2scan": {"valence": {"O 2p": 0.989, "Ca 3p": 0.005}, "conduction": {"O 2s": 0.246, "O 2p": 0.224, "Sn 5s": 0.386, "Ca 3s": 0.007, "Ca 4s": 0.138}}, "gap_eV": {"r²SCAN": 3.287, "HSE06": 4.21, "dielectric-dependent hybrid": 4.982, "that hybrid with spin–orbit coupling": 4.986}, "structure_before_relaxing_A": {"symbols": ["O", "O", "O", "O", "O", "O", "O", "O", "O", "O", "O", "O", "Sn", "Sn", "Sn", "Sn", "Ca", "Ca", "Ca", "Ca"], "cell": [[5.593, 0.0, 0.0], [0.0, 5.593, 0.0], [0.0, 0.0, 7.909]], "positions": [[1.258425, 1.538075, -0.197742], [4.054925, 1.258425, 0.197742], [1.538075, 4.334575, -0.197742], [4.334575, 4.054925, 0.197742], [0.279625, 0.0, 1.97725], [2.516875, 2.7965, 1.97725], [1.258425, 1.538075, 4.152242], [4.054925, 1.258425, 3.756758], [1.538075, 4.334575, 4.152242], [4.334575, 4.054925, 3.756758], [-0.279625, 0.0, 5.93175], [3.076125, 2.7965, 5.93175], [0.0, 0.0, 0.0], [2.7965, 2.7965, 0.0], [0.0, 0.0, 3.9545], [2.7965, 2.7965, 3.9545], [2.7965, 0.0, 1.97725], [0.0, 2.7965, 1.97725], [2.7965, 0.0, 5.93175], [0.0, 2.7965, 5.93175]]}, "structure_after_relaxing_A": {"symbols": ["O", "O", "O", "O", "O", "O", "O", "O", "O", "O", "O", "O", "Sn", "Sn", "Sn", "Sn", "Ca", "Ca", "Ca", "Ca"], "cell": [[5.593, 0.0, 0.0], [0.0, 5.593, 0.0], [0.0, 0.0, 7.902447]], "positions": [[1.115917, 1.671458, 7.477641], [3.912417, 1.125042, 0.424807], [1.680583, 4.467958, 7.477641], [4.477083, 3.921542, 0.424807], [0.5728, 0.207609, 1.975612], [2.2237, 3.004109, 1.975612], [1.115917, 1.671458, 4.376031], [3.912417, 1.125042, 3.526417], [1.680583, 4.467958, 4.376031], [4.477083, 3.921542, 3.526417], [5.0202, -0.207609, 5.926836], [3.3693, 2.588891, 5.926836], [0.0, 0.0, 0.0], [2.7965, 2.7965, 0.0], [-0.0, 0.0, 3.951224], [2.7965, 2.7965, 3.951224], [2.860083, -0.270227, 1.975612], [-0.063583, 2.526273, 1.975612], [2.732917, 0.270227, 5.926836], [0.063583, 3.066727, 5.926836]]}}], "superlattice": {"thicknesses_A": {"BaTiO₃": 22.1, "CaSnO₃": 25.7}, "atoms_held": [1, 3, 6, 8, 11, 14, 17, 20, 23, 26, 29, 31, 34, 36, 39, 42, 45, 48, 51, 53, 56, 59, 63, 66, 70, 73, 76, 79, 82, 85, 89, 92, 95, 98, 102, 105, 108, 111, 115, 118], "structure_before_relaxing_A": {"symbols": ["O", "O", "O", "O", "O", "O", "O", "O", "O", "O", "O", "O", "O", "O", "O", "O", "O", "O", "O", "O", "O", "O", "O", "O", "O", "O", "O", "O", "O", "O", "O", "O", "O", "Ti", "Ti", "Ti", "Ti", "Ti", "Ti", "Ti", "Ti", "Ti", "Ti", "Ti", "Ba", "Ba", "Ba", "Ba", "Ba", "Ba", "Ba", "Ba", "Ba", "Ba", "Ba", "O", "O", "O", "O", "O", "O", "O", "O", "O", "O", "O", "O", "O", "O", "O", "O", "O", "O", "O", "O", "O", "O", "O", "O", "O", "O", "O", "O", "O", "O", "O", "O", "O", "O", "O", "O", "O", "O", "O", "Sn", "Sn", "Sn", "Sn", "Sn", "Sn", "Sn", "Sn", "Sn", "Sn", "Sn", "Sn", "Sn", "Ca", "Ca", "Ca", "Ca", "Ca", "Ca", "Ca", "Ca", "Ca", "Ca", "Ca", "Ca", "Ca"], "cell": [[5.593, 0.0, 0.0], [0.0, 5.593, 0.0], [0.0, 0.0, 47.810726]], "positions": [[1.398257, 1.398262, 47.810709], [1.398257, 1.398262, 8.046446], [1.398257, 1.398262, 16.092909], [4.194757, 1.398238, 8.04648], [4.194757, 1.398238, 16.092943], [1.398243, 4.194762, 47.810709], [1.398243, 4.194762, 8.046446], [1.398243, 4.194762, 16.092909], [4.194743, 4.194738, 8.04648], [4.194743, 4.194738, 16.092943], [1.9e-05, 5.592994, 2.011616], [1.9e-05, 5.592994, 10.058079], [1.9e-05, 5.592994, 18.104542], [2.796481, 2.796494, 2.011616], [2.796481, 2.796494, 10.058079], [2.796481, 2.796494, 18.104542], [1.398257, 1.398262, 4.023248], [1.398257, 1.398262, 12.069711], [1.398257, 1.398262, 20.116174], [4.194757, 1.398238, 4.023215], [4.194757, 1.398238, 12.069678], [4.194757, 1.398238, 20.116141], [1.398243, 4.194762, 4.023248], [1.398243, 4.194762, 12.069711], [1.398243, 4.194762, 20.116174], [4.194743, 4.194738, 4.023215], [4.194743, 4.194738, 12.069678], [4.194743, 4.194738, 20.116141], [5.592981, 6e-06, 6.034847], [5.592981, 6e-06, 14.08131], [2.796519, 2.796506, 6.034847], [2.796519, 2.796506, 14.08131], [2.796519, 2.796506, 22.127773], [-0.0, -0.0, 0.0], [-0.0, -0.0, 8.046463], [-0.0, -0.0, 16.092926], [2.7965, 2.7965, 8.046463], [2.7965, 2.7965, 16.092926], [-0.0, -0.0, 4.023231], [-0.0, -0.0, 12.069694], [-0.0, -0.0, 20.116157], [2.7965, 2.7965, 4.023231], [2.7965, 2.7965, 12.069694], [2.7965, 2.7965, 20.116157], [2.796498, 5.592994, 2.011616], [2.796498, 5.592994, 10.058079], [2.796498, 5.592994, 18.104542], [2e-06, 2.796494, 2.011616], [2e-06, 2.796494, 10.058079], [2e-06, 2.796494, 18.104542], [2.796502, 6e-06, 6.034847], [2.796502, 6e-06, 14.08131], [5.592998, 2.796506, 6.034847], [5.592998, 2.796506, 14.08131], [5.592998, 2.796506, 22.127773], [1.115917, 1.671458, 23.678579], [1.115917, 1.671458, 31.581026], [1.115917, 1.671458, 39.483473], [3.912417, 1.125042, 24.528192], [3.912417, 1.125042, 32.430639], [3.912417, 1.125042, 40.333086], [3.912417, 1.125042, 0.424807], [1.680583, 4.467958, 23.678579], [1.680583, 4.467958, 31.581026], [1.680583, 4.467958, 39.483473], [4.477083, 3.921542, 24.528192], [4.477083, 3.921542, 32.430639], [4.477083, 3.921542, 40.333086], [4.477083, 3.921542, 0.424807], [0.5728, 0.207609, 26.078997], [0.5728, 0.207609, 33.981444], [0.5728, 0.207609, 41.883891], [2.2237, 3.004109, 26.078997], [2.2237, 3.004109, 33.981444], [2.2237, 3.004109, 41.883891], [1.115917, 1.671458, 28.479416], [1.115917, 1.671458, 36.381863], [1.115917, 1.671458, 44.28431], [3.912417, 1.125042, 27.629802], [3.912417, 1.125042, 35.532249], [3.912417, 1.125042, 43.434696], [1.680583, 4.467958, 28.479416], [1.680583, 4.467958, 36.381863], [1.680583, 4.467958, 44.28431], [4.477083, 3.921542, 27.629802], [4.477083, 3.921542, 35.532249], [4.477083, 3.921542, 43.434696], [5.0202, 5.385391, 22.127774], [5.0202, 5.385391, 30.030221], [5.0202, 5.385391, 37.932668], [5.0202, 5.385391, 45.835115], [3.3693, 2.588891, 30.030221], [3.3693, 2.588891, 37.932668], [3.3693, 2.588891, 45.835115], [-0.0, -0.0, 24.103385], [-0.0, -0.0, 32.005832], [-0.0, -0.0, 39.908279], [2.7965, 2.7965, 24.103385], [2.7965, 2.7965, 32.005832], [2.7965, 2.7965, 39.908279], [2.7965, 2.7965, -0.0], [-0.0, -0.0, 28.054609], [-0.0, -0.0, 35.957056], [-0.0, -0.0, 43.859503], [2.7965, 2.7965, 28.054609], [2.7965, 2.7965, 35.957056], [2.7965, 2.7965, 43.859503], [2.860083, 5.322773, 26.078997], [2.860083, 5.322773, 33.981444], [2.860083, 5.322773, 41.883891], [5.529417, 2.526273, 26.078997], [5.529417, 2.526273, 33.981444], [5.529417, 2.526273, 41.883891], [2.732917, 0.270227, 22.127774], [2.732917, 0.270227, 30.030221], [2.732917, 0.270227, 37.932668], [2.732917, 0.270227, 45.835115], [0.063583, 3.066727, 30.030221], [0.063583, 3.066727, 37.932668], [0.063583, 3.066727, 45.835115]]}, "structure_after_relaxing_A": {"symbols": ["O", "O", "O", "O", "O", "O", "O", "O", "O", "O", "O", "O", "O", "O", "O", "O", "O", "O", "O", "O", "O", "O", "O", "O", "O", "O", "O", "O", "O", "O", "O", "O", "O", "Ti", "Ti", "Ti", "Ti", "Ti", "Ti", "Ti", "Ti", "Ti", "Ti", "Ti", "Ba", "Ba", "Ba", "Ba", "Ba", "Ba", "Ba", "Ba", "Ba", "Ba", "Ba", "O", "O", "O", "O", "O", "O", "O", "O", "O", "O", "O", "O", "O", "O", "O", "O", "O", "O", "O", "O", "O", "O", "O", "O", "O", "O", "O", "O", "O", "O", "O", "O", "O", "O", "O", "O", "O", "O", "O", "Sn", "Sn", "Sn", "Sn", "Sn", "Sn", "Sn", "Sn", "Sn", "Sn", "Sn", "Sn", "Sn", "Ca", "Ca", "Ca", "Ca", "Ca", "Ca", "Ca", "Ca", "Ca", "Ca", "Ca", "Ca", "Ca"], "cell": [[5.593, 0.0, 0.0], [0.0, 5.593, 0.0], [0.0, 0.0, 47.810726]], "positions": [[1.23601, 1.504673, 47.499879], [1.398257, 1.398262, 8.046446], [1.400111, 1.440707, 16.084704], [4.194757, 1.398238, 8.04648], [4.181594, 1.442253, 16.103741], [1.51306, 4.380549, 47.487529], [1.398243, 4.194762, 8.046446], [1.384075, 4.23632, 16.078207], [4.194743, 4.194738, 8.04648], [4.200699, 4.236141, 16.098707], [0.085664, 5.603659, 2.044752], [1.9e-05, 5.592994, 10.058079], [0.023437, 5.583105, 18.100815], [2.700183, 2.80795, 2.02394], [2.796481, 2.796494, 10.058079], [2.750172, 2.806112, 18.09629], [1.417525, 1.425033, 4.062674], [1.398257, 1.398262, 12.069711], [1.394841, 1.319765, 20.185443], [4.182715, 1.440357, 4.007185], [4.194757, 1.398238, 12.069678], [4.190633, 1.363143, 20.016881], [1.385164, 4.217271, 4.061082], [1.398243, 4.194762, 12.069711], [1.432856, 4.18795, 20.208322], [4.201057, 4.23209, 4.005019], [4.194743, 4.194738, 12.069678], [4.153501, 4.178932, 20.071577], [5.583722, 0.005906, 6.064707], [5.592981, 6e-06, 14.08131], [2.805834, 2.80197, 6.033012], [2.796519, 2.796506, 14.08131], [2.946273, 2.601888, 22.040552], [-0.07929, 0.026273, -0.120868], [0.0, 0.0, 8.046463], [0.000149, -0.067155, 16.086815], [2.7965, 2.7965, 8.046463], [2.789296, 2.731375, 16.091178], [0.007859, -0.083338, 3.987414], [0.0, 0.0, 12.069694], [-0.02218, 0.090626, 20.112621], [2.782425, 2.716189, 4.058505], [2.7965, 2.7965, 12.069694], [2.814262, 2.889418, 20.118074], [2.790748, 5.562778, 2.041012], [2.796498, 5.592994, 10.058079], [2.78662, 5.598347, 18.087832], [-0.007965, 2.75939, 2.046068], [2e-06, 2.796494, 10.058079], [-0.004556, 2.801762, 18.089711], [2.798783, -0.015195, 6.049304], [2.796502, 6e-06, 14.08131], [5.588495, 2.782811, 6.049494], [5.592998, 2.796506, 14.08131], [5.607513, 2.861521, 22.045104], [1.137075, 1.692053, 23.989823], [1.115917, 1.671458, 31.581026], [1.118535, 1.676137, 39.476696], [3.979754, 1.154278, 24.436292], [3.912417, 1.125042, 32.430639], [3.919365, 1.138924, 40.334027], [4.099, 1.228661, 0.106659], [1.802872, 4.55322, 23.694276], [1.680583, 4.467958, 31.581026], [1.679694, 4.472265, 39.476849], [4.507517, 3.927744, 24.462645], [4.477083, 3.921542, 32.430639], [4.471535, 3.935701, 40.337645], [4.393021, 4.089373, 0.106114], [0.566871, 0.136073, 26.112906], [0.5728, 0.207609, 33.981444], [0.587692, 0.220231, 41.867723], [2.282704, 3.054168, 26.101985], [2.2237, 3.004109, 33.981444], [2.213679, 3.01818, 41.868808], [1.132461, 1.670237, 28.462618], [1.115917, 1.671458, 36.381863], [1.095632, 1.70084, 44.272715], [3.928268, 1.127111, 27.615571], [3.912417, 1.125042, 35.532249], [3.916442, 1.133945, 43.424488], [1.684971, 4.456283, 28.524527], [1.680583, 4.467958, 36.381863], [1.69408, 4.493036, 44.281034], [4.508393, 3.906369, 27.653615], [4.477083, 3.921542, 35.532249], [4.477249, 3.936797, 43.440563], [5.276484, 5.605412, 22.06596], [5.017068, 5.389784, 30.038796], [5.0202, 5.385391, 37.932668], [5.132581, 5.468336, 45.826034], [3.383341, 2.579479, 30.039569], [3.3693, 2.588891, 37.932668], [3.311768, 2.627151, 45.783901], [0.071631, -0.01853, 24.123732], [0.0, 0.0, 32.005832], [0.002275, 0.007234, 39.899576], [2.803471, 2.802025, 24.128852], [2.7965, 2.7965, 32.005832], [2.796115, 2.803308, 39.899127], [2.804811, 2.827043, -0.054561], [0.009236, -0.008535, 28.07343], [0.0, 0.0, 35.957056], [0.018004, 0.009874, 43.830163], [2.82152, 2.808534, 28.068728], [2.7965, 2.7965, 35.957056], [2.779873, 2.801311, 43.829555], [2.880366, 5.367212, 26.03146], [2.860083, 5.322773, 33.981444], [2.872636, 5.330261, 41.875253], [5.580565, 2.51319, 26.08901], [5.529417, 2.526273, 33.981444], [5.519434, 2.535225, 41.88206], [2.84833, 0.158236, 21.906501], [2.735829, 0.272704, 30.037405], [2.732917, 0.270227, 37.932668], [2.752077, 0.231871, 45.880752], [0.077358, 3.066761, 30.019684], [0.063583, 3.066727, 37.932668], [0.033598, 3.037339, 45.881678]]}}, "run_times": ["r²SCAN relaxation of a strained layer in the DFT code, 4 runs (20 atoms): 18 to 49 s each on 16 vCPUs (AMD EPYC, Intel Xeon).", "r²SCAN bands and permittivity of a strained layer in the DFT code, 2 runs (20 atoms): 51 to 80 s each on 16 vCPUs (AMD EPYC, Intel Xeon).", "r²SCAN, HSE06, dielectric-dependent hybrid and spin–orbit levels of a strained layer in the DFT code, 2 runs (20 atoms): 88 to 119 s each on 16 vCPUs (AMD EPYC).", "r²SCAN relaxation of the superlattice (120 atoms): 259 s on 16 vCPUs (AMD EPYC)."]}